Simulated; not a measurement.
{"formula": "Pr3MnBi5", "space_group": "P6_3/mcm", "property": "magnetic ground state among collinear orders", "method": {"name": "r²SCAN+rVV10", "program": "our DFT code", "known_error": "On metals of V to Ni other than oxides and halides in our tests, it told rightly whether a magnet has a net moment or is an antiferromagnet in 82 of 96, made strong magnets' net moments 14% too large on average, and gave moments to 13 of 22 that have no magnetic order. Its competing phases and elements may have used any of our builds. Put on one zero, their energies agreed within 0.13 meV per atom in nine of ten, but about one magnetic run in fifty ended in another state."}, "notes": ["The moments are spins alone, and a site's is that within a sphere whose radius is about 0.4 of its atom's shortest bond.", "A label such as Bi1 counts that element's sites, in the structure's order.", "The values with spin–orbit coupling rest on a further run, with no atom moved and the spins started along c. All the others leave it out. That run, and the one without it on the same k-points, are VASP's in r²SCAN, since our DFT code can't add it with our PAW files that hold 4f electrons in the core. VASP's hold them there too.", "The polarisation is averaged over about 0.1 eV.", "Moments that are too large can reverse the polarisation's sign, as they do in iron.", "Pr is calculated as trivalent, with its 4f electrons held in the core, so their moment and levels are left out. Its PAW file is pslibrary's, regenerated with an added f projector that was set by agreement with VASP.", "In our tests, without rVV10, r²SCAN made most magnetic metals' net moments too large, a few by over half. A weak moment can be several times too large, and even a large one may not be real.", "The ground state's values with spin–orbit coupling are our DFT code's without it, plus the changes that VASP finds in r²SCAN, since our DFT code can't add it with our PAW files that hold 4f electrons in the core."], "caution": "Some of these results are doubtful; see the notes after them.", "structure": {"cell": {"a": 9.68, "c": 6.462}, "sites": [["Pr", "6g", 0.3785, 0, 0.25], ["Mn", "2b", 0, 0, 0], ["Bi", "4d", "1/3", "2/3", 0], ["Bi", "6g", 0.7444, 0, 0.25]], "relaxed_in": "r²SCAN+rVV10", "starting_structure": "a measured one from the Crystallography Open Database"}, "values": {"magnetic_order_without_4f_moments": "ferromagnetic", "kind_of_order_is_decided_in_this_method": true, "net_moment_without_4f_moments_μB_per_formula_unit": 3.89, "magnetisation_without_4f_moments_T": 0.17, "site_moments_without_4f_moments_μB": {"Mn": 4.17, "Bi1": -0.05, "Bi2": -0.06}, "spin_polarisation_at_fermi_level_percent_without_4f_moments": 31, "with_spin_orbit": {"sizes_of_spin_moments_without_4f_moments_μB": {"Mn": 4.21}, "net_spin_moment_without_4f_moments_μB_per_formula_unit": 4.09}, "without_it_on_the_same_k_points": {"sizes_of_spin_moments_without_4f_moments_μB": {"Mn": 4.17}, "net_spin_moment_without_4f_moments_μB_per_formula_unit": 3.85}, "list_of_orders": [{"order": "parallel spins", "energy_meV_per_magnetic_atom": 0}, {"order": "spins opposed in none of the Mn–Mn pairs at 3.24 Å and 1/3 at 9.66 Å", "energy_meV_per_magnetic_atom": 15.5}, {"order": "spins opposed in half of the Mn–Mn pairs at 3.24 Å and 2/3 at 9.66 Å", "energy_meV_per_magnetic_atom": 32}, {"order": "spins opposed in none of the Mn–Mn pairs at 3.24 Å and 2/3 at 9.66 Å", "energy_meV_per_magnetic_atom": 34}, {"order": "spins opposed in all of the Mn–Mn pairs at 3.24 Å and none at 9.66 Å", "energy_meV_per_magnetic_atom": 34}]}, "ground_state": {"method": "r²SCAN+rVV10", "program": "our DFT code", "energy_above_hull_meV_per_atom": 69}, "notes_on_the_results": {"notes": ["By their coarse meshes of k-points, the list's energies can be several meV off.", "This is the lowest state found from seven collinear starts. The list's distances and energies, per Mn, are from rougher runs with fewer k-points, on the structure relaxed from parallel spins. With the two compared states relaxed and with the full k-points, the best other state of short period (spins opposed in none of the pairs at 3.24 Å and 2/3 at 9.66 Å) lies 38 meV per Mn higher. An order that turns over less often, as with two layers up and two down, or unevenly, as with one spin in four, lies closer to parallel spins, at +13.4 meV per Mn with the full k-points, but isn't counted as the best other state. At least one more order whose period is longer than the shortest in its direction lies closer too, and isn't counted either. The list leaves out further states, from +40 up."]}}